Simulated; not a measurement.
{"formula": "BiCuF6", "space_group": "R-3", "property": "surface energy and band edges", "of": {"face": "(0 1 -1 2)", "terminations": ["F, with F at 0.39 Å beneath it as cut", "2 F, with BiCu at 0.54 Å beneath it as cut"]}, "method": {"name": "r²SCAN on a slab", "program": "dft"}, "notes": ["The cut breaks 3.4 Bi–F (2.25 Å) and 3.4 Cu–F (1.89 Å) bonds per nm², for the two new faces together.", "The slab's two sides differ, so its energy and stress are their means, and any pair of numbers is in the order of the terminations.", "The slab is bare and stoichiometric. A learned potential (PET-OMat) chose its cut.", "The values leave out spin–orbit coupling.", "The remaining notes are on the crystal's structure and ground state.", "r²SCAN can choose the wrong magnetic order, or give one to a crystal that really has none."], "caution": "Some of these results are doubtful; see the notes after them.", "structure": {"cell": {"a": 5.244, "c": 14.45}, "sites": [["Bi", "3a", 0, 0, 0], ["Cu", "3b", 0, 0, 0.5], ["F", "18f", 0.0365, 0.3773, 0.2432]], "relaxed_in": "r²SCAN", "starting_structure": "a calculated one, made by putting other elements into a structure from the Materials Project or the Crystallography Open Database and relaxing it with the learned potential PET-OMat", "slab": {"atoms": 80, "thickness_A": 19.2, "surface_cell": {"a": 5.68, "b": 10.5, "gamma": 89.9}}}, "values": {"mean_surface_energy_J_per_m2": null, "ionisation_energy_eV": null, "electron_affinity_eV": null}, "ground_state": {"method": "r²SCAN", "program": "dft", "energy_above_hull_meV_per_atom": 31, "magnetic_order": "antiferromagnetic"}, "notes_on_the_results": {"notes": ["As cut, the slab has an electric field inside, from a polar cut or from charge that passes between its sides, and it wasn't relaxed. Another termination of this face needn't have one. Such a field tilts a slab's levels, and makes its energy depend on its thickness. So its figures are unreliable, and none is given as a value.", "The remaining notes are on the crystal's structure and ground state.", "In its magnetic order, a distortion strains the crystal by up to 0.3%, which is averaged out in the structure that is given.", "Without a U, the gap in r²SCAN of a compound with moments on an open d shell can be several times too narrow."], "on_the_method": {"known_error": "None applies, since it gives no value."}}, "run_times": {"this_property": ["The learned potential PET-OMat, first guess at the structure, which DFT may not use (16 atoms): 9 s on 4 vCPUs (AMD EPYC).", "The learned potential PET-OMat, screening and relaxations of candidate slabs, 5 runs: from 2.0 min (at most 96 atoms, 1 face) to 16 min (at most 96 atoms, 11 faces) on 16 vCPUs (AMD EPYC), summing to 29 min.", "r²SCAN relaxation in a fixed cell, 4 runs (spin-polarised, cell with vacuum): from 49 s (48 atoms, 12 k-points, 6 steps) to 5.0 min (64 atoms, 9 k-points, 18 steps) on 16 vCPUs (AMD EPYC), summing to 11 min.", "r²SCAN single point, 9 runs (spin-polarised): from 15 s (16 atoms, 144 k-points) to 2.2 min (80 atoms, 15 k-points, cell with vacuum) on 16 vCPUs (AMD EPYC), summing to 8.6 min.", "r²SCAN single point with band energies, 2 runs (spin-polarised): 10 s (16 atoms, 90 k-points, bands at 1 k-point) and 93 s (80 atoms, 15 k-points, bands at 22 k-points, cell with vacuum) on 16 vCPUs (AMD EPYC).", "r²SCAN single point with band energies (16 atoms, 32 k-points, bands at 1 k-point, spin-polarised): 17 s on 4 vCPUs (AMD EPYC).", "HSE06 single point with band energies (16 atoms, 32 k-points, bands at 2 k-points, spin-polarised): 43 s on 16 vCPUs (AMD EPYC).", "HSE06 single point (48 atoms, 6 k-points, spin-polarised, cell with vacuum): 2.8 min on 16 vCPUs (AMD EPYC).", "Together these used 14 vCPU-hours.", "These runs were for 4 cuts of its faces together."]}}